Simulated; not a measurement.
{"material": "CuPd(110) on MoO₂(010) (tugarinovite structure)", "family": "metal films on metallic oxides", "design": {"metal": "CuPd(110)", "substrate": "MoO2(010)"}, "interface": "CuPd(110) on MoO₂(010) (tugarinovite structure)", "metal_structure": "caesium chloride", "model": "A clean film on a clean face, at 0 K. It is strained to a common cell with at least six of its atoms to a layer, and never to a smaller one or a multiple of that, even where the two lattices match, so it usually meets the face at many different sites. The work of adhesion is the work to part them, or twice the metal's surface energy if that is less. The contact angle follows from it by the Young–Dupré equation.", "method": "r²SCAN+rVV10 with PAW at 450 eV, in the DFT code. The learned potential PET-MAD searched for the face's reconstruction and the film's placing, and DFT relaxed the lowest that it found, with the ceramic's lower half held and the film's outer layers rigid. There is no dipole correction. Each material's crystal and surface energy, and an insulator's band edges, were calculated once beforehand, and aren't among this design's timed runs.", "check_against_measurements": {"summary": "No measurement of wetting was found for these crystals, so the values are unchecked. On insulating oxides and halides, the same method's changes were 0.73 J/m² off, against 0.84 for predicting none.", "properties": {}}, "known_limit": "The work to part is the strained film's, while the metal's surface energy is the unstrained one. The contact angle, the cap on the work of adhesion and any interface energy therefore mix the two, and may be biased where the strain changes the film's area by over 5%, as it does in this cell. The size of that bias wasn't calculated. There is no Hubbard U, and no spin unless the metal is a magnet, so the oxide's metal ions at the cut face may be poorly described.", "warnings": ["The film is perfectly ordered, and none of its elements is let gather at a face. Its contact angle is only formal."], "work_of_adhesion_J_per_m2": 1.01, "work_to_part_J_per_m2": 1.01, "work_to_part_before_sides_relax_J_per_m2": 1.41, "work_to_part_by_PET_MAD_J_per_m2": 0.37, "given_back_as_sides_relax_J_per_m2": {"film": 0.07, "ceramic": 0.33}, "contact_angle_degrees": 119, "metal_surface_energy_J_per_m2": 1.95, "ceramic_surface_energy_mean_of_both_faces_J_per_m2": 2.05, "first_layer_above_highest_ceramic_atom_angstrom": 1.82, "first_layer_to_nearest_ceramic_atom": {"Cu–O": {"least_angstrom": 1.96, "mean_angstrom": 2.75, "film_atoms": 12, "film_atoms_near_the_least": 3, "near_means_within_angstrom": 0.35}, "Cu–Mo": {"least_angstrom": 3.03, "mean_angstrom": 3.64, "film_atoms": 12, "film_atoms_near_the_least": 2, "near_means_within_angstrom": 0.35}, "Pd–O": {"least_angstrom": 2.06, "mean_angstrom": 2.48, "film_atoms": 12, "film_atoms_near_the_least": 8, "near_means_within_angstrom": 0.35}, "Pd–Mo": {"least_angstrom": 2.62, "mean_angstrom": 3.31, "film_atoms": 12, "film_atoms_near_the_least": 3, "near_means_within_angstrom": 0.35}}, "in_the_top_angstrom_of_a_cell_of_the_bare_face": "2 O", "area_angstrom2": 134.3, "film_principal_strains": [-0.0478, -0.0553], "angle_as_laid_between_film_shortest_in_plane_bond_and_face_shortest_repeat_degrees": 4.7, "k_mesh": [5, 1, 1], "crystals": ["MoO₂ is indexed in P21/c, with a = 5.522 Å, b = 4.864 Å, c = 5.625 Å, β = 120.2°, as DFT relaxed it. It started from the Materials Project's entry mp-559140, which PET-MAD relaxed first.", "CuPd is indexed in Pm-3m, with a = 2.966 Å, as DFT relaxed it. It started from the Crystallography Open Database's entry 9008813, which PET-MAD relaxed first."], "structure_relaxed_by_PET_MAD": {"cell_angstrom": [[-5.625, 0.0, 0.0], [2.623, -23.872, 0.0], [0.0, 0.0, 29.656]], "elements": ["O", "O", "O", "O", "O", "O", "O", "O", "O", "O", "Mo", "Mo", "Mo", "Mo", "Mo", "Mo", "Mo", "Mo", "Mo", "Mo", "O", "O", "O", "O", "O", "O", "O", "O", "O", "O", "O", "O", "O", "O", "O", "O", "O", "O", "O", "O", "Mo", "Mo", "Mo", "Mo", "Mo", "Mo", "Mo", "Mo", "Mo", "Mo", "O", "O", "O", "O", "O", "O", "O", "O", "O", "O", "O", "O", "O", "O", "O", "O", "O", "O", "O", "O", "Mo", "Mo", "Mo", "Mo", "Mo", "Mo", "Mo", "Mo", "Mo", "Mo", "O", "O", "O", "O", "O", "O", "O", "O", "O", "O", "O", "O", "O", "O", "O", "O", "O", "O", "O", "O", "Mo", "Mo", "Mo", "Mo", "Mo", "Mo", "Mo", "Mo", "Mo", "Mo", "O", "O", "O", "O", "O", "O", "O", "O", "O", "O", "Pd", "Pd", "Pd", "Pd", "Pd", "Pd", "Pd", "Pd", "Pd", "Pd", "Pd", "Pd", "Cu", "Cu", "Cu", "Cu", "Cu", "Cu", "Cu", "Cu", "Cu", "Cu", "Cu", "Cu", "Pd", "Pd", "Pd", "Pd", "Pd", "Pd", "Pd", "Pd", "Pd", "Pd", "Pd", "Pd", "Cu", "Cu", "Cu", "Cu", "Cu", "Cu", "Cu", "Cu", "Cu", "Cu", "Cu", "Cu", "Pd", "Pd", "Pd", "Pd", "Pd", "Pd", "Pd", "Pd", "Pd", "Pd", "Pd", "Pd", "Cu", "Cu", "Cu", "Cu", "Cu", "Cu", "Cu", "Cu", "Cu", "Cu", "Cu", "Cu", "Pd", "Pd", "Pd", "Pd", "Pd", "Pd", "Pd", "Pd", "Pd", "Pd", "Pd", "Pd", "Cu", "Cu", "Cu", "Cu", "Cu", "Cu", "Cu", "Cu", "Cu", "Cu", "Cu", "Cu"], "positions_angstrom": [[-1.439, -21.443, 5.5], [-1.363, -11.894, 5.5], [1.412, -16.669, 5.5], [-1.287, -2.346, 5.5], [-4.137, -7.12, 5.5], [-0.859, -18.63, 5.949], [-0.783, -9.082, 5.949], [-3.634, -13.856, 5.949], [1.915, -23.405, 5.949], [-3.558, -4.307, 5.949], [0.641, -17.806, 6.766], [0.717, -8.257, 6.766], [-2.133, -13.031, 6.766], [-2.209, -22.58, 6.766], [-2.057, -3.482, 6.766], [-1.007, -20.269, 6.934], [-0.931, -10.72, 6.934], [-3.782, -15.495, 6.934], [-0.855, -1.171, 6.934], [-3.706, -5.946, 6.934], [0.74, -19.678, 7.657], [0.816, -10.129, 7.657], [-2.034, -14.903, 7.657], [-4.733, -0.58, 7.657], [-1.958, -5.354, 7.657], [-3.325, -17.217, 7.828], [-3.249, -7.668, 7.828], [-0.474, -12.443, 7.828], [-0.55, -21.992, 7.828], [-0.398, -2.894, 7.828], [2.284, -22.03, 8.226], [-3.265, -12.482, 8.226], [-0.49, -17.256, 8.226], [-3.189, -2.933, 8.226], [-0.414, -7.707, 8.226], [-2.167, -19.623, 8.269], [-2.091, -10.074, 8.269], [0.684, -14.848, 8.269], [-2.015, -0.525, 8.269], [-4.865, -5.299, 8.269], [1.822, -20.396, 9.26], [-3.727, -10.847, 9.26], [-0.952, -15.622, 9.26], [-3.651, -1.298, 9.26], [-0.876, -6.073, 9.26], [-2.12, -17.788, 9.29], [-2.044, -8.239, 9.29], [0.731, -13.014, 9.29], [0.655, -22.563, 9.29], [-4.818, -3.465, 9.29], [1.833, -18.571, 10.223], [-3.716, -9.022, 10.223], [-0.942, -13.796, 10.223], [-1.018, -23.345, 10.223], [-0.866, -4.247, 10.223], [-2.548, -16.169, 10.324], [-2.472, -6.62, 10.324], [0.303, -11.395, 10.324], [0.227, -20.944, 10.324], [-5.246, -1.846, 10.324], [-2.595, -20.938, 10.676], [-2.526, -11.406, 10.674], [0.252, -16.172, 10.675], [-2.449, -1.846, 10.672], [0.322, -6.638, 10.671], [-0.98, -18.551, 10.773], [-0.92, -9.029, 10.767], [-3.76, -13.791, 10.767], [1.792, -23.328, 10.773], [-3.686, -4.244, 10.768], [0.705, -17.808, 11.667], [0.764, -8.273, 11.671], [-2.077, -13.044, 11.664], [-2.142, -22.577, 11.669], [-1.999, -3.492, 11.663], [-0.99, -20.384, 11.721], [-0.938, -10.849, 11.738], [-3.77, -15.621, 11.725], [-0.853, -1.285, 11.723], [-3.71, -6.078, 11.738], [0.706, -19.629, 12.716], [0.748, -10.105, 12.755], [-2.085, -14.867, 12.743], [-4.778, -0.544, 12.69], [-2.009, -5.326, 12.67], [-3.332, -17.251, 12.82], [-3.258, -7.743, 12.756], [-0.508, -12.49, 12.831], [-0.533, -22.02, 12.78], [-0.403, -2.926, 12.777], [2.326, -22.029, 13.232], [-3.259, -12.521, 13.246], [-0.458, -17.27, 13.263], [-3.165, -2.946, 13.204], [-0.442, -7.741, 13.213], [-2.054, -19.635, 13.275], [-2.032, -10.136, 13.274], [0.764, -14.885, 13.255], [-1.925, -0.541, 13.282], [-4.798, -5.342, 13.261], [1.835, -20.295, 14.052], [-3.745, -10.805, 14.071], [-0.955, -15.55, 14.069], [-3.68, -1.228, 14.05], [-0.944, -6.051, 14.087], [-2.162, -17.798, 14.161], [-2.129, -8.249, 14.17], [0.675, -13.062, 14.147], [0.636, -22.544, 14.146], [-4.855, -3.489, 14.105], [2.197, -18.785, 15.304], [-3.323, -9.384, 15.337], [-0.528, -14.108, 15.341], [-0.796, -23.469, 15.148], [-0.602, -4.412, 15.174], [-1.763, -16.509, 15.573], [-2.592, -6.574, 15.077], [-4.536, -11.812, 15.571], [0.963, -21.185, 15.54], [-4.697, -2.098, 15.483], [-0.503, -2.424, 17.286], [-0.436, -5.998, 16.792], [-0.531, -10.158, 17.773], [-0.566, -14.175, 17.59], [-0.635, -18.325, 17.712], [-0.744, -22.53, 17.15], [-3.288, -2.237, 17.156], [-3.311, -6.235, 16.976], [-3.297, -9.945, 17.604], [-3.39, -14.226, 17.771], [-3.476, -18.437, 17.541], [-3.477, -22.318, 17.018], [-1.774, -0.405, 17.864], [-2.015, -4.279, 17.823], [-1.732, -8.024, 17.643], [-2.018, -12.134, 17.727], [-2.049, -16.29, 17.528], [-1.986, -20.426, 17.765], [-4.85, -0.419, 17.911], [-4.574, -4.257, 17.849], [-4.877, -8.05, 17.638], [-4.662, -12.106, 17.542], [0.833, -16.29, 17.719], [0.64, -20.443, 17.708], [-0.494, -0.386, 20.038], [-0.496, -4.301, 19.966], [-0.516, -8.184, 19.949], [-0.523, -12.166, 19.816], [-0.625, -16.331, 19.833], [-0.631, -20.333, 19.939], [-3.285, -0.359, 19.973], [-3.306, -4.396, 20.021], [-3.325, -8.081, 19.872], [-3.392, -12.265, 19.868], [-3.378, -16.242, 19.839], [-3.467, -20.374, 19.913], [-1.947, -2.364, 19.446], [-1.836, -6.228, 19.243], [-2.019, -10.187, 19.854], [-1.897, -14.231, 19.841], [-2.095, -18.335, 19.799], [-2.073, -22.306, 19.393], [-4.666, -2.358, 19.548], [-4.785, -6.231, 19.201], [-4.665, -10.164, 19.835], [0.75, -14.273, 19.849], [0.852, -18.302, 19.803], [0.744, -22.304, 19.354], [-0.483, -2.334, 22.059], [-0.514, -6.313, 22.059], [-0.546, -10.292, 22.059], [-0.578, -14.27, 22.059], [-0.609, -18.249, 22.059], [-0.641, -22.228, 22.059], [-3.295, -2.334, 22.059], [-3.327, -6.313, 22.059], [-3.359, -10.292, 22.059], [-3.39, -14.27, 22.059], [-3.422, -18.249, 22.059], [-3.454, -22.228, 22.059], [-1.873, -0.345, 22.059], [-1.905, -4.324, 22.059], [-1.936, -8.302, 22.059], [-1.968, -12.281, 22.059], [-2.0, -16.26, 22.059], [-2.031, -20.238, 22.059], [-4.686, -0.345, 22.059], [-4.717, -4.324, 22.059], [-4.749, -8.302, 22.059], [-4.781, -12.281, 22.059], [0.813, -16.26, 22.059], [0.781, -20.238, 22.059], [-0.467, -0.345, 24.156], [-0.498, -4.324, 24.156], [-0.53, -8.302, 24.156], [-0.562, -12.281, 24.156], [-0.594, -16.26, 24.156], [-0.625, -20.238, 24.156], [-3.279, -0.345, 24.156], [-3.311, -4.324, 24.156], [-3.343, -8.302, 24.156], [-3.374, -12.281, 24.156], [-3.406, -16.26, 24.156], [-3.438, -20.238, 24.156], [-1.889, -2.334, 24.156], [-1.92, -6.313, 24.156], [-1.952, -10.292, 24.156], [-1.984, -14.27, 24.156], [-2.015, -18.249, 24.156], [-2.047, -22.228, 24.156], [-4.702, -2.334, 24.156], [-4.733, -6.313, 24.156], [-4.765, -10.292, 24.156], [0.829, -14.27, 24.156], [0.797, -18.249, 24.156], [0.765, -22.228, 24.156]]}, "structure_relaxed_by_DFT": {"cell_angstrom": [[-5.625, 0.0, 0.0], [2.623, -23.872, 0.0], [0.0, 0.0, 29.656]], "elements": ["O", "O", "O", "O", "O", "O", "O", "O", "O", "O", "Mo", "Mo", "Mo", "Mo", "Mo", "Mo", "Mo", "Mo", "Mo", "Mo", "O", "O", "O", "O", "O", "O", "O", "O", "O", "O", "O", "O", "O", "O", "O", "O", "O", "O", "O", "O", "Mo", "Mo", "Mo", "Mo", "Mo", "Mo", "Mo", "Mo", "Mo", "Mo", "O", "O", "O", "O", "O", "O", "O", "O", "O", "O", "O", "O", "O", "O", "O", "O", "O", "O", "O", "O", "Mo", "Mo", "Mo", "Mo", "Mo", "Mo", "Mo", "Mo", "Mo", "Mo", "O", "O", "O", "O", "O", "O", "O", "O", "O", "O", "O", "O", "O", "O", "O", "O", "O", "O", "O", "O", "Mo", "Mo", "Mo", "Mo", "Mo", "Mo", "Mo", "Mo", "Mo", "Mo", "O", "O", "O", "O", "O", "O", "O", "O", "O", "O", "Pd", "Pd", "Pd", "Pd", "Pd", "Pd", "Pd", "Pd", "Pd", "Pd", "Pd", "Pd", "Cu", "Cu", "Cu", "Cu", "Cu", "Cu", "Cu", "Cu", "Cu", "Cu", "Cu", "Cu", "Pd", "Pd", "Pd", "Pd", "Pd", "Pd", "Pd", "Pd", "Pd", "Pd", "Pd", "Pd", "Cu", "Cu", "Cu", "Cu", "Cu", "Cu", "Cu", "Cu", "Cu", "Cu", "Cu", "Cu", "Pd", "Pd", "Pd", "Pd", "Pd", "Pd", "Pd", "Pd", "Pd", "Pd", "Pd", "Pd", "Cu", "Cu", "Cu", "Cu", "Cu", "Cu", "Cu", "Cu", "Cu", "Cu", "Cu", "Cu", "Pd", "Pd", "Pd", "Pd", "Pd", "Pd", "Pd", "Pd", "Pd", "Pd", "Pd", "Pd", "Cu", "Cu", "Cu", "Cu", "Cu", "Cu", "Cu", "Cu", "Cu", "Cu", "Cu", "Cu"], "positions_angstrom": [[-1.439, -21.443, 5.5], [-1.363, -11.894, 5.5], [1.412, -16.669, 5.5], [-1.287, -2.346, 5.5], [-4.137, -7.12, 5.5], [-0.859, -18.63, 5.949], [-0.783, -9.082, 5.949], [-3.634, -13.856, 5.949], [1.915, -23.405, 5.949], [-3.558, -4.307, 5.949], [0.641, -17.806, 6.766], [0.717, -8.257, 6.766], [-2.133, -13.031, 6.766], [-2.209, -22.58, 6.766], [-2.057, -3.482, 6.766], [-1.007, -20.269, 6.934], [-0.931, -10.72, 6.934], [-3.782, -15.495, 6.934], [-0.855, -1.171, 6.934], [-3.706, -5.946, 6.934], [0.74, -19.678, 7.657], [0.816, -10.129, 7.657], [-2.034, -14.903, 7.657], [-4.733, -0.58, 7.657], [-1.958, -5.354, 7.657], [-3.325, -17.217, 7.828], [-3.249, -7.668, 7.828], [-0.474, -12.443, 7.828], [-0.55, -21.992, 7.828], [-0.398, -2.894, 7.828], [2.284, -22.03, 8.226], [-3.265, -12.482, 8.226], [-0.49, -17.256, 8.226], [-3.189, -2.933, 8.226], [-0.414, -7.707, 8.226], [-2.167, -19.623, 8.269], [-2.091, -10.074, 8.269], [0.684, -14.848, 8.269], [-2.015, -0.525, 8.269], [-4.865, -5.299, 8.269], [1.822, -20.396, 9.26], [-3.727, -10.847, 9.26], [-0.952, -15.622, 9.26], [-3.651, -1.298, 9.26], [-0.876, -6.073, 9.26], [-2.12, -17.788, 9.29], [-2.044, -8.239, 9.29], [0.731, -13.014, 9.29], [0.655, -22.563, 9.29], [-4.818, -3.465, 9.29], [1.833, -18.571, 10.223], [-3.716, -9.022, 10.223], [-0.942, -13.796, 10.223], [-1.018, -23.345, 10.223], [-0.866, -4.247, 10.223], [-2.548, -16.169, 10.324], [-2.472, -6.62, 10.324], [0.303, -11.395, 10.324], [0.227, -20.944, 10.324], [-5.246, -1.846, 10.324], [-2.591, -20.932, 10.694], [-2.548, -11.383, 10.693], [0.247, -16.172, 10.702], [-2.438, -1.829, 10.68], [0.321, -6.624, 10.687], [-0.995, -18.549, 10.787], [-0.936, -9.019, 10.765], [-3.78, -13.8, 10.775], [1.775, -23.336, 10.762], [-3.693, -4.249, 10.745], [0.712, -17.828, 11.667], [0.778, -8.243, 11.687], [-2.085, -13.025, 11.653], [-2.142, -22.569, 11.699], [-1.994, -3.469, 11.675], [-0.976, -20.41, 11.75], [-0.951, -10.845, 11.731], [-3.745, -15.659, 11.7], [-0.851, -1.279, 11.759], [-3.704, -6.079, 11.752], [0.768, -19.66, 12.615], [0.78, -10.109, 12.64], [-2.015, -14.857, 12.648], [-4.777, -0.558, 12.644], [-2.001, -5.314, 12.605], [-3.248, -17.324, 12.711], [-3.197, -7.78, 12.709], [-0.473, -12.515, 12.751], [-0.499, -22.056, 12.73], [-0.376, -2.95, 12.757], [2.304, -22.038, 13.178], [-3.213, -12.536, 13.28], [-0.38, -17.299, 13.311], [-3.188, -2.934, 13.118], [-0.391, -7.755, 13.233], [-1.991, -19.696, 13.349], [-1.982, -10.152, 13.373], [0.962, -15.013, 13.359], [-1.894, -0.566, 13.352], [-4.773, -5.339, 13.26], [1.768, -20.357, 14.082], [-3.769, -10.742, 13.999], [-0.846, -15.492, 13.955], [-3.675, -1.229, 14.059], [-0.934, -6.02, 14.026], [-2.165, -17.856, 14.103], [-2.061, -8.163, 14.262], [0.674, -13.164, 14.047], [0.681, -22.517, 14.255], [-4.807, -3.439, 14.152], [2.037, -18.622, 15.124], [-3.707, -9.193, 15.066], [-0.509, -14.129, 15.285], [-0.994, -23.36, 14.965], [-0.711, -4.411, 15.094], [-1.76, -16.48, 15.374], [-2.737, -6.471, 14.895], [-4.683, -11.735, 15.371], [0.235, -20.71, 15.158], [-5.244, -1.812, 15.177], [-0.574, -2.432, 17.101], [-0.474, -6.054, 16.629], [-0.579, -10.282, 17.286], [-0.596, -14.187, 17.38], [-0.693, -18.527, 17.29], [-0.8, -22.464, 16.897], [-3.351, -2.356, 16.498], [-3.327, -6.338, 16.865], [-3.314, -9.985, 17.165], [-3.432, -14.368, 17.366], [-3.526, -18.39, 17.295], [-3.52, -22.569, 16.457], [-1.968, -0.481, 17.438], [-2.096, -4.298, 17.455], [-1.725, -8.114, 17.274], [-2.123, -12.217, 17.373], [-1.958, -16.365, 17.324], [-2.257, -20.514, 17.327], [-4.746, -0.519, 17.542], [-4.593, -4.273, 17.485], [-4.944, -8.151, 17.326], [-4.632, -12.177, 17.325], [0.674, -16.366, 17.375], [0.778, -20.53, 17.144], [-0.551, -0.543, 19.603], [-0.549, -4.206, 19.533], [-0.565, -8.355, 19.573], [-0.584, -12.249, 19.465], [-0.661, -16.357, 19.529], [-0.674, -20.511, 19.422], [-3.313, -0.248, 19.613], [-3.355, -4.506, 19.639], [-3.366, -8.149, 19.44], [-3.425, -12.349, 19.546], [-3.442, -16.381, 19.461], [-3.528, -20.342, 19.544], [-2.159, -2.381, 19.117], [-1.79, -6.29, 19.056], [-2.082, -10.285, 19.401], [-2.0, -14.321, 19.493], [-2.036, -18.413, 19.447], [-2.268, -22.362, 19.065], [-4.568, -2.372, 19.234], [-4.925, -6.294, 19.024], [-4.692, -10.267, 19.381], [0.762, -14.348, 19.507], [0.689, -18.378, 19.459], [0.887, -22.356, 18.877], [-0.533, -2.393, 21.669], [-0.565, -6.372, 21.669], [-0.597, -10.35, 21.669], [-0.628, -14.329, 21.669], [-0.66, -18.308, 21.669], [-0.692, -22.287, 21.669], [-3.346, -2.393, 21.669], [-3.378, -6.372, 21.669], [-3.409, -10.35, 21.669], [-3.441, -14.329, 21.669], [-3.473, -18.308, 21.669], [-3.504, -22.287, 21.669], [-1.924, -0.404, 21.669], [-1.955, -4.382, 21.669], [-1.987, -8.361, 21.669], [-2.019, -12.34, 21.669], [-2.05, -16.319, 21.669], [-2.082, -20.297, 21.669], [-4.736, -0.404, 21.669], [-4.768, -4.382, 21.669], [-4.8, -8.361, 21.669], [-4.831, -12.34, 21.669], [0.762, -16.319, 21.669], [0.73, -20.297, 21.669], [-0.518, -0.404, 23.766], [-0.549, -4.382, 23.766], [-0.581, -8.361, 23.766], [-0.612, -12.34, 23.766], [-0.644, -16.319, 23.766], [-0.676, -20.297, 23.766], [-3.33, -0.404, 23.766], [-3.362, -4.382, 23.766], [-3.393, -8.361, 23.766], [-3.425, -12.34, 23.766], [-3.457, -16.319, 23.766], [-3.488, -20.297, 23.766], [-1.94, -2.393, 23.766], [-1.971, -6.372, 23.766], [-2.003, -10.35, 23.766], [-2.035, -14.329, 23.766], [-2.066, -18.308, 23.766], [-2.098, -22.287, 23.766], [-4.752, -2.393, 23.766], [-4.784, -6.372, 23.766], [-4.816, -10.35, 23.766], [0.778, -14.329, 23.766], [0.746, -18.308, 23.766], [0.715, -22.287, 23.766]]}, "run_times": ["search of a film's placings with PET-MAD (216 atoms): 449 s on 16 vCPUs (AMD EPYC).", "r²SCAN+rVV10 relaxation of a slab, 5 runs (96 to 216 atoms): 93 to 3,577 s each on 16 vCPUs (AMD EPYC, Intel Xeon)."]}